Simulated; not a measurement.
{"formula": "YPd5Sn2", "space_group": "Immm", "property": "Mössbauer parameters", "of": {"nucleus": "119Sn"}, "method": {"name": "r²SCAN", "program": "dft", "known_error": "In our tests its isomer shifts missed 27 measured ones by 0.12 mm/s on average, and its splittings were typically a quarter off, and too large for tin(II)."}, "notes": ["The parameters are for atoms at rest. Velocities are for the γ ray of 23.87 keV. The splitting has the sign of eQVzz, for the excited level's tabulated quadrupole moment Q of −132 mb (Stone, IAEA, INDC(NDS)-0833, 2021).", "The isomer shift is against CaSnO₃ or SnO₂, from the density at the nucleus by a straight line that is fitted to the measured shifts of 27 sites. How well it ranks similar crystals hasn't been tested.", "Spin–orbit coupling is left out, which can move the gradients at and beside Sn. In our tests it moved some heavy elements' by next to nothing, and Bi's in Bi₂Se₃ by over half."], "values": {"sites": {"Sn": {"isomer_shift_mm_per_s": 1.81, "quadrupole_splitting_mm_per_s": 1.91, "Vzz_1e21_V_per_m2": -23.1, "asymmetry": 0.03, "Vzz_axis": "along c (towards a neighbouring Pd)"}}}, "structure": {"cell": {"a": 4.203, "b": 5.697, "c": 12.644}, "sites": [["Y", "2a", 0, 0, 0], ["Pd", "2d", 0.5, 0, 0.5], ["Pd", "8l", 0, 0.2412, 0.3859], ["Sn", "4j", 0.5, 0, 0.2867]], "relaxed_in": "r²SCAN", "starting_structure": "a calculated one from the Alexandria database"}, "ground_state": {"method": "r²SCAN", "program": "dft", "energy_above_hull_meV_per_atom": 54, "magnetic_order": "none"}, "notes_on_the_results": {"notes": ["By Löwdin's projections, Sn's valence shell holds 1.44 s and 2.61 p electrons, of which the p orbital along the axis of Vzz holds 1.05 electrons, and the two across it 0.78 each on average. These counts move charge from anions to cations, so they compare only between sites with like neighbours, and to about 0.03 electron. In our tests such counts followed large changes of a gradient, but not always those of about 10%. In a few test crystals an s electron was worth about +3.6 mm/s of shift, and a p electron −0.4."]}, "run_times": {"this_property": ["r²SCAN single point with electric field gradients, 2 runs (8 atoms): 19 s (1,280 k-points) and 34 s (2,560 k-points) on 16 vCPUs (Intel Xeon).", "r²SCAN single point (8 atoms, 576 k-points): 58 s on 4 vCPUs (Intel Xeon).", "Together these used 18 vCPU-minutes."]}}